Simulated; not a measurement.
{"title": "Co-reactant's ligand exchange, on α-cristobalite SiO₂(101) with 4.9 single silanols per nm²: first Ta(NtBu)(NMe₂)₃ binds at O–H and loses NMe₂ as HNMe₂; and in this step H₂O replaces the grafted group's NMe₂ with OH, releasing HNMe₂", "sort": "co-reactant's ligand exchange", "process": "Steps of this sort occur in a co-reactant's half-cycle of atomic layer deposition. These molecules and this surface are one of many combinations that were calculated for comparison, and need not be a working process.", "equation": "O–Ta(NtBu)(NMe₂)₂* + H₂O → O–Ta(NtBu)(NMe₂)(OH)* + HNMe₂", "notation": "A star marks what is bound to the surface. The atoms before a grafted atom count the surface's hydrogens that its ligands have taken, and it may be bonded to more. NtBu is tert-butylimido and NMe₂ is dimethylamido.", "surface": "α-cristobalite SiO₂(101) with 4.9 single silanols per nm², carrying the product of O–H* + Ta(NtBu)(NMe₂)₃ → O–Ta(NtBu)(NMe₂)₂* + HNMe₂. Its Ta atom is bonded to one O of the face's own", "molecules": ["Ta(NtBu)(NMe₂)₃, (tert-butylimido)tris(dimethylamido)tantalum", "H₂O, water", "HNMe₂, dimethylamine"], "series": [{"series": "on α-cristobalite SiO₂(101) with 4.9 single silanols per nm²: first Ta(NtBu)L₃ binds at O–H and loses L as HL; and in this step H₂O replaces the grafted group's L with OH, releasing HL", "what_changes": "the ligand L", "here": "NMe₂"}, {"series": "on α-cristobalite SiO₂(101) with 4.9 single silanols per nm²: first a precursor of Ta binds at O–H and loses NMe₂ as HNMe₂; and in this step H₂O replaces the grafted group's NMe₂ with OH, releasing HNMe₂", "what_changes": "the rest of the precursor", "here": "Ta(NtBu)(NMe₂)₃"}, {"series": "on α-cristobalite SiO₂(101) with 4.9 single silanols per nm²: first Ta(NtBu)(NMe₂)₃ binds at O–H and loses NMe₂ as HNMe₂; and in this step HY replaces the grafted group's NMe₂ with Y, releasing HNMe₂", "what_changes": "the molecule HY", "here": "H₂O"}, {"series": "on α-cristobalite SiO₂(101) with 4.9 single silanols per nm²: first Ta(NtBu)(NMe₂)₃ binds at O–H and loses NMe₂ as HNMe₂; and in this step H₂O replaces the grafted group's NMe₂ with OH, releasing HNMe₂, with or without a helper, whose own adsorption counts in energies from the gas", "what_changes": "the helping molecule", "here": "none"}], "method": {"slab": "The slab was cut from the bulk crystal, with two sheets of tetrahedra. Its lowest layers are held at the bulk's places, and their cut bonds are capped with H. Its top was annealed with the learned potential PET-MAD-S 1.6, and r²SCAN+rVV10 then chose among several forms. The cell has r²SCAN+rVV10's own lattice constants. For this record DFT relaxed all but the 40 held atoms of the slab's 144 (TaSi₃₂C₈H₃₆N₃O₆₄), in a periodic cell of 12.86 by 12.86 Å at 99° (1.63 nm²) that is 27.5 Å high. Any DFT that went into making the slab beforehand, as for its lattice constants, was done in our DFT code, another plane-wave PAW code.", "dft": "Plane-wave PAW DFT in VASP 6.6.1, with a cutoff of 500 eV, the Γ point alone, Gaussian smearing of 0.01 eV and a dipole correction. Each gas is one molecule in a box, at the same cutoff. The PAW datasets are VASP's C_GW_new, H_GW, N_GW_new, O_GW_new, Si and Ta_sv_GW, whose projectors are applied in real space on slabs. Structures were converged on r²SCAN+rVV10's own forces, to 0.03 eV/Å unless a doubt says otherwise, by our optimiser, in which a learned potential only chooses the next point. Each energy is then a single point from a fresh start, with its total moment held at a whole number. Where a closed shell on a slab had orbitals that polarise easily, or a narrow gap, a start with opposed moments was tried too, and a triplet if that won, if the gap was narrow or, in r²SCAN+rVV10, if one atom had filled and empty levels close together. A molecule with a small gap was tried at other total moments. Other methods began from r²SCAN+rVV10's moments, and on a slab kept an open shell's total. The lowest state is given, and that search can miss a lower one. The values in HSE06-D3(BJ), rev-vdW-DF2 and RPBE are such single points on r²SCAN+rVV10's structures, and not those methods' own minima or saddles. RPBE has no dispersion term, so can put a state that dispersion binds, as it does a large adsorbed molecule, far too high. Short launches in RPBE start each run, seed its spins, and print the charges of r²SCAN+rVV10's orbitals, which they then hold still. Their energies and forces, of which VASP can warn, aren't used.", "search": "Paths were searched with the potential PET-MAD (PET-MAD-S 1.6, learned from r²SCAN without spin), with D3(BJ) added. From 6 choices of reacting atoms it relaxed 220 poses with the bonds half made, tried to climb from 32 of them to saddles, and drove the bonds from 20 other starts, and found 47 paths, repeats included. The choices were of these sorts: at the grafted Ta, with the molecule's hydrogen going straight to the NMe₂; at the grafted Ta, with the molecule's proton passed on by an OH bonded to one Si. A second learned potential made 162 further searches for saddles and relaxed 200 poses of the adsorbed gas. 5 of the lowest paths were then tried in DFT. The record gives one that runs downhill from the gas if there is one, and otherwise the lowest, preferring those without side reactions. A lower path, or another reaction altogether, may exist. Any barrier between the gas and the path's start wasn't searched for in DFT.", "zero_point_terms": "They are harmonic, from the vibrations of 19 atoms at and around the reacting bonds, with all the others held. Each is for r²SCAN+rVV10's own states, and needn't suit a method whose value is between others. DFT's are from central differences of 0.03 Å, which soften the turning of an X–H, so that a free H₂'s or HF's reads up to about 200i cm⁻¹. "}, "known_errors": ["This sort of step missed our check against measurements. Against 4 measured apparent activation energies, of silanes with silica's OH and of water with Al–CH₃, with zero-point terms added, r²SCAN+rVV10 was off by 0.27 eV on average (31% of their mean size), and too low in 2. On the same structures the error was 0.26 eV (30%) in HSE06-D3(BJ), 0.28 eV (33%) in rev-vdW-DF2, 0.48 eV (56%) in RPBE. Of 5 differences over 0.3 eV between those cases, r²SCAN+rVV10 had the right sign in 3, and was off by 0.45 eV (55%) on average. One reference was measured in supercritical CO₂, and one is our slope through two measured rates. No barrier of a metal precursor, or on a nitride, was checked. As a rough test of energies, one molecule's ligand exchanges in r²SCAN+rVV10 released this share of a whole cycle's measured heat, which includes the film's condensation: 72% for Al₂O₃. These checks, and any counts of repeated searches, are from calculations in our DFT code, another code. On our DFT code's structures for 81 cases, VASP's barriers and energies differed from that code's by a mean 0.016 eV in r²SCAN+rVV10 (1.4% of their mean size), by 0.009 eV or less in HSE06-D3(BJ) and RPBE (under 1%), and by 0.031 eV in rev-vdW-DF2 (3%). In the 38 quickest of 64 cases that were repeated whole, r²SCAN+rVV10's values differed by a median 0.013 eV (1%). But three of those searches ended with another path or site, and had values up to fourfold, or 1.5 eV, apart.", "In 97 random steps of this kind, searched with one potential, a second search with twice the tries found a path more than 0.1 eV lower, or one with no barrier, in 16, where barriers averaged 0.9 eV. Three slower ones hadn't ended, and neither search can find a mechanism that wasn't among its routes.", "In our DFT code, a finer k-mesh moved barriers and reaction energies by under 0.01 eV on average (under 1%), and by 0.17 eV at most.", "Energies are electronic ones, extrapolated to no smearing, with no zero-point, thermal or entropy terms and no spin–orbit coupling. They hold for this slab and coverage, and the slab's size wasn't varied for this case."], "reacting_bonds": {"site_and_mechanism": "at the grafted Ta, with the molecule's proton passed on by an OH bonded to one Si", "bonds_to_form": ["Ta112–O145", "H146–O105", "H102–N128"], "bonds_to_break": ["O145–H146", "O105–H102"], "bonds_free_to_break_or_stay": ["Ta112–N128"]}, "outcome": "No saddle was found, and the barrier is unknown. The path ran downhill, but from a shallow minimum 0.34 eV above the adsorbed complex, and the way there wasn't calculated. So from that complex this path needs at least that much.", "values": [{"quantity": "barrier", "definition": "No saddle was found, in r²SCAN+rVV10. The other methods didn't test that.", "eV": null}, {"quantity": "adsorption energy", "definition": "The energy of the adsorbed complex less that of the reactants apart. It's negative where the gas binds, before it reacts. Only places near the reacting sites were searched.", "eV": {"r²SCAN+rVV10": -0.68, "HSE06-D3(BJ)": -0.61, "rev-vdW-DF2": -0.61, "RPBE": -0.24}, "agreement": "The slab's 3 methods with dispersion agree on the sign, and span 0.07 eV, or 10% of r²SCAN+rVV10's value. RPBE, without dispersion, has the same sign as r²SCAN+rVV10.", "zero_point_term_to_add_eV": {"r²SCAN+rVV10": 0.12}}, {"quantity": "reaction energy", "definition": "The energy of the products apart less that of the reactants apart. It's negative where the step releases energy. The surface after was relaxed from this path's end, and may not be in its lowest form.", "eV": {"r²SCAN+rVV10": -0.22, "HSE06-D3(BJ)": -0.2, "rev-vdW-DF2": -0.18, "RPBE": -0.7}, "agreement": "The slab's 3 methods with dispersion agree on the sign, and span 0.04 eV, or 18% of r²SCAN+rVV10's value. RPBE, without dispersion, has the same sign as r²SCAN+rVV10.", "zero_point_term_to_add_eV": {"r²SCAN+rVV10": 0.09}}, {"quantity": "reaction energy to the lowest product found", "definition": "The same equation's energy, to the lowest product of a separate search over sites and conformers, which a learned potential proposed and DFT relaxed. No path to that product was calculated. This case's series take this value. Its route or site, before it relaxed: at the grafted Ta, with the molecule's proton passed on by an OH bonded to one Si. In it O100 is bonded to H146 and Si76; Ta112 is bonded to N117, O98, N128, O145 and O106; O145 is bonded to H147 and Ta112; H146 is bonded to O100. It's the lower of the two in r²SCAN+rVV10, but in RPBE the product of the plain reaction energy lies lower.", "eV": {"r²SCAN+rVV10": -0.46, "HSE06-D3(BJ)": -0.35, "rev-vdW-DF2": -0.4, "RPBE": -0.66}, "agreement": "The slab's 3 methods with dispersion agree on the sign, and span 0.11 eV, or 24% of r²SCAN+rVV10's value. RPBE, without dispersion, has the same sign as r²SCAN+rVV10."}, {"quantity": "reaction energy before anything leaves", "definition": "The energy of the path's end less that of the reactants apart.", "eV": {"r²SCAN+rVV10": -0.84, "HSE06-D3(BJ)": -0.7, "rev-vdW-DF2": -0.73, "RPBE": -0.3}, "agreement": "The slab's 3 methods with dispersion agree on the sign, and span 0.14 eV, or 17% of r²SCAN+rVV10's value. RPBE, without dispersion, has the same sign as r²SCAN+rVV10.", "zero_point_term_to_add_eV": {"r²SCAN+rVV10": 0.19}}, {"quantity": "desorption energy of what leaves", "definition": "The energy of the products apart less that of the path's end. It includes the surface's relaxation afterwards, and no barrier to it was searched for.", "eV": {"r²SCAN+rVV10": 0.62, "HSE06-D3(BJ)": 0.5, "rev-vdW-DF2": 0.55, "RPBE": -0.4}, "agreement": "The slab's 3 methods with dispersion agree on the sign, and span 0.12 eV, or 19% of r²SCAN+rVV10's value. RPBE, without dispersion, has the opposite sign to r²SCAN+rVV10.", "zero_point_term_to_add_eV": {"r²SCAN+rVV10": -0.1}}], "notes": ["DFT's first path began at -0.33 eV from the reactants apart in r²SCAN+rVV10, had no saddle, and left the barrier unknown. It then tried the proposed paths that have saddles. That gave a path whose saddles and end reach -0.26 eV, and whose last energy, with any further reactions, is +0.00 eV. It was less sound or not clearly better, so this record gives the first. The first's last energy is -0.22 eV.", "HSE06-D3(BJ)'s exact exchange is on VASP's coarser grid (PRECFOCK = Fast). "], "states": {"about": "All of these are r²SCAN+rVV10's, unless a key names another method. An atom's number is its place in the cell, and a bonded neighbour is any atom within about 1.3 times the sum of the covalent radii, which at a saddle can be a mere contact. Energies count from the surface before the step, with any arriving gas far away. Stiff vibrations are the harmonic ones above 1300 cm⁻¹, of the atoms around the reacting bonds alone. A slab's gap and edges are those of the whole thin slab at its k-points, surface states and underside included, so they aren't the material's own. Where a molecule has no bound empty level, its LUMO is a state of its box. The dipole is the whole cell's, and is positive where its positive end is on top. Bader's charges are from VASP's smooth valence density, in basins that critic2 found, and in tests lay up to 0.23 e from those of our DFT code (about 6% of Si's, and 10% of H's). ", "in_order": [{"state": "the surface before the step", "is": "a minimum", "lengths_Å": {"H102–N128": 3.17, "O105–H102": 0.98, "Ta112–N128": 1.97}, "bonded_neighbours_Å": {"H102": "O105 0.98", "O105": "H102 0.98, Si81 1.63", "Ta112": "N117 1.81, N128 1.97, N137 1.97, O98 1.92", "N128": "C129 1.45, C127 1.46, Ta112 1.97"}, "bader_charges_e": {"H102": 0.66, "O105": -1.49, "Ta112": 2.52, "N128": -1.29}, "gap_eV": {"r²SCAN+rVV10": 4.33, "HSE06-D3(BJ)": 5.11}, "band_edges_from_the_vacuum_eV": {"r²SCAN+rVV10": {"highest_filled": -5.35, "lowest_empty": -1.02}, "HSE06-D3(BJ)": {"highest_filled": -5.97, "lowest_empty": -0.86}}, "dipole_e_Å": 0.5}, {"state": "the arriving gas", "is": "a molecule of H₂O", "lengths_Å": {"O145–H146": 0.96}, "stiff_vibrations_per_cm": [1629, 3778, 3882], "bonded_neighbours_Å": {"O145": "H146 0.96, H147 0.96", "H146": "O145 0.96"}, "bader_charges_e": {"O145": -1.25, "H146": 0.62}, "homo_lumo_gap_eV": {"r²SCAN+rVV10": 7.19, "HSE06-D3(BJ)": 7.95}}, {"state": "the adsorbed complex", "is": "a minimum off the path, the lowest that was found with the gas whole, which may lie at another site", "energy_eV": -0.68, "lengths_Å": {"O145–H146": 0.98, "O145–H104": 1.61, "H146–O106": 1.8}, "bonded_neighbours_Å": {"H104": "O100 1.00", "O106": "H109 0.97, Si82 1.63", "O145": "H146 0.98, H147 0.98", "H146": "O145 0.98"}, "bader_charges_e": {"H104": 0.69, "O106": -1.48, "O145": -1.32, "H146": 0.66, "sum over the atoms from the gas": -0.01}, "gap_eV": {"r²SCAN+rVV10": 4.25, "HSE06-D3(BJ)": 5.18}, "dipole_e_Å": 0.6}, {"state": "the path's start", "is": "a minimum", "energy_eV": -0.33, "lengths_Å": {"Ta112–O145": 2.31, "H146–O105": 1.64, "H102–N128": 1.61, "O145–H146": 0.99, "O105–H102": 1.05, "Ta112–N128": 2.08}}, {"state": "the path's end", "is": "a minimum", "energy_eV": -0.84, "lengths_Å": {"Ta112–O145": 2.09, "H146–O105": 1.03, "H102–N128": 1.03, "O145–H146": 1.48, "O105–H102": 2.14, "Ta112–N128": 2.26}, "bonded_neighbours_Å": {"H102": "N128 1.03", "O105": "H146 1.03, Si81 1.60", "Ta112": "N117 1.81, N137 1.99, N128 2.26, O98 1.95, O145 2.09", "N128": "H102 1.03, C129 1.48, C127 1.48, Ta112 2.26", "O145": "H147 0.97, Ta112 2.09", "H146": "O105 1.03"}, "bader_charges_e": {"H102": 0.51, "O105": -1.54, "Ta112": 2.59, "N128": -1.23, "O145": -1.35, "H146": 0.7}, "gap_eV": {"r²SCAN+rVV10": 4.09, "HSE06-D3(BJ)": 4.84}, "dipole_e_Å": 0.71}, {"state": "the surface after the step", "is": "a minimum", "lengths_Å": {"Ta112–O145": 1.95, "H146–O105": 0.98, "O145–H146": 1.75}, "stiff_vibrations_per_cm": [3379, 3807], "bonded_neighbours_Å": {"O105": "H146 0.98, Si81 1.61", "Ta112": "N117 1.78, N137 1.95, O98 1.93, O145 1.95", "O145": "H147 0.96, Ta112 1.95", "H146": "O105 0.98"}, "bader_charges_e": {"O105": -1.5, "Ta112": 2.57, "O145": -1.29, "H146": 0.68}, "gap_eV": {"r²SCAN+rVV10": 4.56, "HSE06-D3(BJ)": 5.31}, "band_edges_from_the_vacuum_eV": {"r²SCAN+rVV10": {"highest_filled": -5.73, "lowest_empty": -1.17}, "HSE06-D3(BJ)": {"highest_filled": -6.37, "lowest_empty": -1.05}}, "dipole_e_Å": 0.39}, {"state": "the leaving gas", "is": "a molecule of C₂H₇N", "lengths_Å": {"H102–N128": 1.01}, "bonded_neighbours_Å": {"H102": "N128 1.01", "N128": "H102 1.01, C129 1.45, C127 1.45"}, "bader_charges_e": {"H102": 0.39, "N128": -1.14}, "homo_lumo_gap_eV": {"r²SCAN+rVV10": 5.13, "HSE06-D3(BJ)": 5.61}}]}, "structures": {"about": "Positions in Å of the reacting groups and the atoms that hold them, with the vacuum along +z. The slab is periodic in its plane, so two bonded atoms may be printed a cell apart. The minima and saddles are r²SCAN+rVV10's.", "the path's start": "Si81 5.06 12.41 12.83; O98 1.33 11.23 13.90; H102 4.27 12.02 15.06; O105 4.92 11.75 14.28; Ta112 1.73 10.85 15.81; N117 0.41 11.75 16.59; C127 4.37 11.36 17.27; N128 3.38 11.98 16.39; C129 3.17 13.37 16.80; H130 4.54 10.32 16.98; H131 4.03 11.38 18.32; H132 5.33 11.89 17.22; H133 2.45 13.87 16.15; H134 2.80 13.44 17.83; H135 4.12 13.93 16.74; N137 1.49 9.10 16.73; O145 3.45 9.69 14.80; H146 4.11 10.32 14.42; H147 3.91 8.83 14.79", "the path's end": "Si81 5.12 12.30 12.87; O98 1.23 11.25 13.80; H102 3.90 12.01 16.17; O105 5.03 11.76 14.37; Ta112 1.55 10.79 15.67; N117 0.15 11.67 16.40; C127 3.48 11.20 17.99; N128 3.09 11.98 16.80; C129 2.76 13.38 17.16; H130 3.83 10.22 17.67; H131 2.60 11.09 18.64; H132 4.27 11.71 18.55; H133 2.45 13.93 16.27; H134 1.94 13.37 17.88; H135 3.64 13.87 17.61; N137 0.99 8.95 16.15; O145 3.42 10.01 15.16; H146 4.40 10.98 14.61; H147 3.64 9.21 14.66"}, "run_times": ["search for the lowest product with the learned potential PET-MAD and D3(BJ), 2 runs (147 to 154 atoms): 559 to 947 s each on 16 vCPUs (AMD EPYC).", "first guesses at the step's saddles with the learned potential PET-MAD and D3(BJ), 2 runs (147 to 154 atoms): 563 to 805 s each on 16 vCPUs (AMD EPYC, Intel Xeon).", "relaxations with a learned potential, and not DFT, 3 runs (137 to 147 atoms): 23 to 73 s each on one shared H100.", "checks of the proposed structures with the learned potential PET-MAD and D3(BJ), 3 runs (147 to 154 atoms): 86 to 524 s each on 8 vCPUs (AMD EPYC).", "r²SCAN+rVV10 relaxation in VASP, with the learned potential PET-MAD choosing the steps (112 atoms): 765 s on 16 vCPUs (AMD EPYC).", "r²SCAN+rVV10 single point in VASP, after a rough start in RPBE, 23 runs (112 to 147 atoms): 283 to 1,258 s each on 32 vCPUs (AMD EPYC, Intel Xeon).", "r²SCAN+rVV10 relaxation of a molecule in VASP, with the learned potential PET-MAD choosing the steps, 6 runs (3 to 42 atoms): 92 to 4,165 s each on 8 vCPUs (AMD EPYC, Intel Xeon).", "r²SCAN+rVV10 single point of a molecule in VASP, after a rough start in RPBE, 5 runs (3 to 42 atoms): 86 to 379 s each on 8 vCPUs (AMD EPYC, Intel Xeon).", "r²SCAN+rVV10 relaxation in VASP, with the learned potential PET-MAD choosing the steps, 17 runs (137 to 147 atoms): 531 to 2,638 s each on 32 vCPUs (AMD EPYC, Intel Xeon).", "search for the step's paths with the learned potential PET-MAD and D3(BJ) (147 atoms): 4,339 s on 16 vCPUs (Intel Xeon).", "searches for saddles and their ends with a learned potential, and not DFT, 3 runs (147 atoms): 16 to 418 s each on one shared H100.", "turning groups about their bonds, with no energies: 3 s on 4 vCPUs (AMD EPYC).", "r²SCAN+rVV10 search for saddles and their ends in VASP, with the learned potential PET-MAD choosing the steps, 2 runs (147 atoms): 8,547 to 17,647 s each on 32 vCPUs (AMD EPYC).", "rev-vdW-DF2 single point in VASP, after a rough start in RPBE, 8 runs (137 to 147 atoms): 672 to 1,303 s each on 16 vCPUs (AMD EPYC).", "RPBE single point in VASP, after a rough start in RPBE, 8 runs (137 to 147 atoms): 470 to 992 s each on 16 vCPUs (AMD EPYC, Intel Xeon).", "HSE06-D3(BJ) single point in VASP, after a rough start in RPBE, 8 runs (137 to 147 atoms): 2,026 to 4,235 s each on 32 vCPUs (AMD EPYC, Intel Xeon).", "rev-vdW-DF2 single point of a molecule in VASP, after a rough start in RPBE, 2 runs (3 to 10 atoms): 31 to 49 s each on 8 vCPUs (AMD EPYC).", "RPBE single point of a molecule in VASP, after a rough start in RPBE, 2 runs (3 to 10 atoms): 17 to 40 s each on 8 vCPUs (AMD EPYC).", "HSE06-D3(BJ) single point of a molecule in VASP, after a rough start in RPBE, 2 runs (3 to 10 atoms): 25 to 54 s each on 8 vCPUs (AMD EPYC, Intel Xeon).", "r²SCAN+rVV10 force constants by finite differences in VASP, 9 runs (137 to 147 atoms): 5,976 to 19,753 s each on 32 vCPUs (AMD EPYC, Intel Xeon).", "r²SCAN+rVV10 force constants by finite differences in VASP, 2 runs (3 to 10 atoms): 363 to 2,364 s each on 8 vCPUs (AMD EPYC)."]}